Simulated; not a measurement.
{"formula": "CaLaGa2", "space_group": "Amm2", "property": "orbital make-up of the electronic states", "method": {"name": "r²SCAN, with Löwdin's projections of the states", "program": "our DFT code", "known_error": "In our tests on 61 crystals, our DFT code and VASP agreed within 0.05 eV on a centre and 1 point on a share nine times in ten, but another choice of orbitals often changes a share by 10 to 60% of itself, and typically moves a centre by 0.1 eV, or by 0.3 for an early metal's d and 0.7 for a metal's p."}, "notes": ["Our DFT code projects the states on free atoms' orbitals, made orthogonal by Löwdin's method, and our own script averages over energy, so counts and shares are approximate.", "A shell's centre is the mean energy of the middle 80% of its filled states, over all its element's atoms, and its marks are the means around their 10% and 90% points. Its count includes its share of the bonds, so a formally empty shell has one too.", "Energies are from the Fermi level, and states are counted down to −12 eV, or −17 for La 5d, Ga 4s and Ga 4p. A shell may have gaps between its marks, so its centre is a mean and needn't be a level. Weight in a distant band can pull a mark far out, and the centre too.", "Densities of states are of both spins, and are converged to about 5%, except beside narrow peaks and in dips. Those at the Fermi level are averaged over about 0.1 eV, so beside a steep edge they take in its tail.", "The rest of the states lies in shells that aren't named, such as most elements' outer s, or in no orbital, as between the atoms. Most metals' empty p shells aren't projected on, so their neighbours' counts and shares take in part of that weight.", "The empty d shell of Ca is projected on for the shares, and not for the counts.", "The d shells of Ca and La are wide enough to take in part of the neighbours' states, so their weight in the filled states and at the Fermi level can be too high.", "The f shell of La is empty in the free atom, so its count is mixed in from other states, and its weight in the filled states and at the Fermi level depends much on the projection."], "values": {"filled_shells": {"La 5d": {"electrons_per_atom": 2.1, "centre_eV": -1.46, "lower_mark_eV": -5.4, "upper_mark_eV": -0.2}, "La 4f": {"electrons_per_atom": 0.1, "centre_eV": -0.9, "lower_mark_eV": -3.7, "upper_mark_eV": -0.2}, "Ga 4s": {"electrons_per_atom": 1.2, "centre_eV": -5.84, "lower_mark_eV": -7.7, "upper_mark_eV": -3.0}, "Ga 4p": {"electrons_per_atom": 2.5, "centre_eV": -1.47, "lower_mark_eV": -5.1, "upper_mark_eV": -0.3}}, "states_at_the_fermi_level_per_eV_per_atom": 0.69, "mean_states_per_eV_per_atom_in_ranges_from_the_fermi_level": {"−1.5 to 0 eV": 0.85, "−0.3 to 0 eV": 0.78, "0 to 0.3 eV": 0.59, "0 to 1.5 eV": 0.64}, "shares_at_the_fermi_level_percent": {"Ga 4p": 43, "La 5d": 31, "Ca 3d": 16, "La 4f": 3, "Ga 4s": 2, "the rest": 5}, "states_at_the_fermi_level_per_eV_per_atom_of_its_element": {"Ca 3d": 0.44, "La 5d": 0.85, "La 4f": 0.075, "Ga 4s": 0.024, "Ga 4p": 0.6}}, "structure": {"cell": {"a": 4.266, "b": 4.512, "c": 11.338}, "sites": [["Ca", "2a", 0, 0, 0], ["La", "2b", 0.5, 0, 0.2782], ["Ga", "2a", 0, 0, 0.7037], ["Ga", "2b", 0.5, 0, 0.5687]], "relaxed_in": "r²SCAN", "starting_structure": "a calculated one from the Open Quantum Materials Database"}, "ground_state": {"method": "r²SCAN", "program": "our DFT code", "energy_above_hull_meV_per_atom": 22, "magnetic_order": "none"}, "notes_on_the_results": {"notes": ["Within 1.5 eV of the Fermi level the density of states, per eV and atom and averaged over about 0.1 eV, is highest (1.32) at −0.40 eV. It stays above half of that from −0.88 to +0.08 eV. Within 1.5 eV of the Fermi level it is lowest (0.43) at +0.55 eV."]}, "run_times": {"this_property": ["Our DFT code, r²SCAN single point with density of states, 2 runs (4 atoms, 648 k-points, 16×16×16 k-mesh for the density of states): 30 to 31 s each on 16 vCPUs (AMD EPYC).", "Of these, the runs added for the analysis of the shells (methods run: r²SCAN) used 8.0 vCPU-minutes.", "Of these, the runs added for the analysis of the Fermi level (methods run: r²SCAN) used 8.3 vCPU-minutes.", "A calculation may also rest on runs that weren't added for it."]}}